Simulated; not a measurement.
{"formula": "CsNa2AlSb2", "space_group": "Ibam", "property": "electric field gradients and quadrupole couplings", "method": {"name": "r²SCAN+rVV10", "program": "dft", "known_error": "In our tests on 74 crystals, 83 quadrupole couplings of various elements lay typically 10% from the measured ones, and within 25% four times in five, though small ones can be far off."}, "notes": ["The gradients are for atoms at rest. Vzz is the tensor's principal value of largest size. A coupling is the size of eQVzz/h, for the isotope's tabulated quadrupole moment Q (Stone, IAEA, INDC(NDS)-0833, 2021).", "Spin–orbit coupling is left out, which can move the gradients at and beside Sb. In our tests it moved some heavy elements' by next to nothing, and Bi's in Bi₂Se₃ by over half.", "The remaining notes are on the crystal's structure and ground state.", "The gap in r²SCAN+rVV10 is typically 20 to 30% too narrow, by our tests.", "With spin–orbit coupling a gap in r²SCAN+rVV10 is usually too narrow, so it needn't be nearer the real one than the gap without."], "caution": "Some of these results are doubtful; see the notes after them.", "values": {"sites": {"Cs": {"Vzz_1e21_V_per_m2": -11.0, "asymmetry": 0.62, "isotope": "133Cs", "quadrupole_coupling_size_MHz": 0.915, "highest_NQR_line_MHz": 0.188}, "Na": {"Vzz_1e21_V_per_m2": -1.49, "asymmetry": 0.43, "isotope": "23Na", "quadrupole_coupling_size_MHz": 3.74, "highest_NQR_line_MHz": 1.93}, "Al": {"Vzz_1e21_V_per_m2": -0.47, "asymmetry": 0.96, "isotope": "27Al", "quadrupole_coupling_size_MHz": 1.66, "highest_NQR_line_MHz": 0.442}, "Sb": {"Vzz_1e21_V_per_m2": 14.7, "asymmetry": 0.41, "Vzz_axis": "along c", "isotope": "121Sb", "quadrupole_coupling_size_MHz": 193, "highest_NQR_line_MHz": 56.0}}}, "structure": {"cell": {"a": 9.673, "b": 11.337, "c": 7.383}, "sites": [["Cs", "4a", 0, 0, 0.25], ["Na", "8j", 0.1607, 0.3268, 0], ["Al", "4b", 0.5, 0, 0.25], ["Sb", "8j", 0.1579, 0.6158, 0]], "relaxed_in": "r²SCAN+rVV10", "starting_structure": "a calculated one from the Open Quantum Materials Database"}, "ground_state": {"method": "r²SCAN+rVV10", "program": "dft", "energy_above_hull_meV_per_atom": 65, "magnetic_order": "none"}, "notes_on_the_results": {"notes": ["By Löwdin's projections, Sb's p orbital along the axis of Vzz holds 1.20 electrons, and the two across it 1.44 each on average. These counts move charge from anions to cations, so they compare only between sites with like neighbours, and to about 0.03 electron. In our tests such counts followed large changes of a gradient, but not always those of about 10%.", "Where the asymmetry is near 1, Vzz's sign and axis say little."]}, "run_times": {"this_property": ["r²SCAN+rVV10 single point with electric field gradients (12 atoms, 96 k-points): 34 s on 4 vCPUs (Intel Xeon).", "r²SCAN+rVV10 single point (12 atoms, 96 k-points): 47 s on 4 vCPUs (Intel Xeon).", "Together these used 5.4 vCPU-minutes."]}}